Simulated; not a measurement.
{"material": "CrB on AlGaN₂(0001)", "family": "contacts to nitride semiconductors", "design": {"semiconductor": "AlGaN2", "face": "(0001)", "contact": "CrB"}, "name": "CrB on AlGaN₂(0001)", "semiconductor": "AlGaN2", "semiconductor_face": "(0001)", "contact": "CrB", "contact_structure": "relaxed from COD 9008948", "contact_space_group": "Cmcm", "spin": "none, so any magnetic order is left out", "terminating_element": null, "segregated_element": null, "method": "Periodic cells of alternating semiconductor and contact, each with two interfaces and its own orientation of the contact, which takes the strain. The learned potential PET-MAD chose each cell's endings and arrangement. Our DFT code then relaxed all but the semiconductor's middle in r²SCAN (PAW, 480 eV). A barrier joins r²SCAN's Fermi level to the bulk's HSE06 band edges through the electrostatic potential in that middle, with spin–orbit coupling in the valence edge. It is the named face's, and the interface energy is the mean of that face's and the opposite one's. The interface energy is against the bulk semiconductor and the strained contact, whose strain energy is the learned potential's, at the chemical potentials given, which are in the middle of any range that is left free, and against the pure element for any added atoms. That with no reservoir has each cell at the potentials that favour it least, of those that the two crystals allow with the difference between the two mixed elements held as given. A relaxation has settled once its forces are under 0.12 eV/Å and the next step promises under 0.03 eV, or once they are under 0.35 eV/Å and two steps have gained under 0.03 eV.", "check_against_measurements": {"summary": "This method failed its comparison with measurements on such contacts. Against published electron barriers of 13 contacts on GaN and AlN, it was 1.16 eV off (root mean square), though studies of n-type and p-type layers differ by more than that among themselves. Within one study, the difference between two contacts was 1.00 eV off, which is worse than the 0.42 eV of predicting none. AlGaN₂, BN, most compounds and interface energies are unchecked. That comparison came before the search was made to favour stoichiometric faces, and a rerun of most of its cases was still worse than predicting none. The calculated gaps of GaN and AlN are 3.15 and 5.61 eV, against a measured 3.43 (Liu et al., MRS Proceedings) and 6.02 (Physical Review B 82, 075208, 2010). So these values are this method's, and aren't known to be a real contact's.", "properties": {}}, "notes": ["with one cell, the barrier is that of the arrangement found, and another search could give a different one", "across this face the ordered alloy is a stack of pure planes, and each face is tried with only three of its four endings, so which parent compound's layer the contact meets, and a surplus of up to a plane, needn't be a preference", "on this polar face the barrier is rough, as the potential's slope in the semiconductor's middle is followed in a straight line to the face", "every interface is clean and at 0 K; the search lets the outer 3 to 4 Å of each crystal mix, which for a reactive metal can take up most or all of the contact, as that may be only 11 Å thick", "the search is short and can miss the lowest arrangement, and the barriers have no image lowering or band bending", "the k-mesh is shifted to leave out the zone's centre, so states at a band's very edge aren't sampled; a negative barrier means that the Fermi level lies in the band, and its size is rough", "VASP supplied the band edges' small steps from the k-mesh to the true extrema, and the spin–orbit shift", "the two mixed elements' chemical potentials differ as the energies of formation of AlN and GaN do, or as nearly as the contact allows", "in choosing the cells, any more or less N than a stoichiometric face has was priced at whichever end of the semiconductor's range of chemical potentials favours it least", "AlGaN₂ is an ordered crystal, which stands for the alloy with equal parts", "the search could add or remove outer atoms, so the element that meets the contact needn't be the one that usually ends this face"], "caution": "Some of these results are doubtful; see the notes after them.", "electron_barrier_eV": 2.11, "hole_barrier_eV": 2.08, "hse06_band_gap_eV": 4.18, "interface_energy_J_per_m2": 2.7, "interface_energy_with_no_reservoir_J_per_m2": 3.22, "values_are": "means over the cells", "cells_without_a_result": 0, "barrier_standard_error_eV": 0.27, "barrier_standard_error_is": "from the 0.27 eV by which such a contact's cells usually scatter", "chemical_potentials_against_the_elements_eV": {"Al": -2.6, "Ga": -0.65, "N": -0.65, "Cr": -0.54, "B": -0.54}, "cells": [{"contact_face": "(001)", "contact_strains_percent": [1.1, -0.1], "area_angstrom2": 68.5, "formula": "Al32B59Cr58Ga40N78", "electron_barrier_eV": 2.11, "hole_barrier_eV": 2.08, "interface_energy_J_per_m2": 2.7, "rough_electron_barrier_at_the_opposite_face_eV": 1.0, "k_mesh": [4, 4, 1], "largest_force_eV_per_angstrom": 0.139, "relaxation_settled": true, "thickest_mixed_layer_angstrom": 0.0, "contact_atoms": 117, "contact_atoms_over_3.6_angstrom_from_the_semiconductors": 72, "structure_from_the_learned_potential": {"lattice_angstrom": [[-1.573, 8.172, 0.0], [-7.864, -2.724, 0.0], [0.563, -1.581, 38.66]], "species": ["Cr", "Cr", "Cr", "Cr", "Cr", "Cr", "B", "B", "B", "B", "B", "B", "B", "Cr", "Cr", "Cr", "Cr", "B", "B", "Cr", "Cr", "B", "B", "B", "B", "Cr", "Cr", "Cr", "Cr", "B", "B", "B", "B", "N", "N", "N", "N", "N", "N", "N", "N", "Ga", "Ga", "Ga", "Ga", "Ga", "Ga", "Ga", "Ga", "N", "N", "N", "N", "N", "N", "N", "N", "Al", "Al", "Al", "Al", "Al", "Al", "Al", "Al", "N", "N", "N", "N", "N", "N", "N", "N", "Ga", "Ga", "Ga", "Ga", "Ga", "Ga", "Ga", "Ga", "N", "N", "N", "N", "N", "N", "N", "N", "Al", "Al", "Al", "Al", "Al", "Al", "Al", "Al", "N", "N", "N", "N", "N", "N", "N", "N", "Ga", "Ga", "Ga", "Ga", "Ga", "Ga", "Ga", "Ga", "N", "N", "N", "N", "N", "N", "N", "N", "Al", "Al", "Al", "Al", "Al", "Al", "Al", "Al", "N", "N", "N", "N", "N", "N", "N", "N", "Ga", "Ga", "Ga", "Ga", "Ga", "Ga", "Ga", "Ga", "N", "N", "N", "N", "N", "N", "N", "N", "Al", "Al", "Al", "Al", "Al", "Al", "Al", "Al", "N", "N", "N", "N", "N", "N", "N", "N", "Ga", "Ga", "Ga", "Ga", "Ga", "Ga", "Ga", "Ga", "N", "N", "N", "N", "N", "N", "B", "B", "B", "B", "B", "B", "Cr", "Cr", "Cr", "Cr", "Cr", "Cr", "Cr", "Cr", "Cr", "B", "Cr", "B", "B", "Cr", "Cr", "B", "B", "B", "B", "B", "Cr", "Cr", "Cr", "B", "B", "Cr", "B", "Cr", "B", "Cr", "B", "B", "B", "B", "B", "B", "Cr", "Cr", "Cr", "Cr", "Cr", "Cr", "Cr", "Cr", "Cr", "Cr", "Cr", "Cr", "B", "B", "B", "B", "B", "B", "B", "B", "B", "B", "B", "B", "Cr", "Cr", "Cr", "Cr", "Cr", "Cr", "Cr", "Cr", "Cr", "Cr", "Cr", "Cr", "B", "B", "B", "B", "B", "B"], "cartesian_positions_angstrom": [[-2.992, 1.293, -15.124], [-4.83, 3.576, -15.108], [-6.673, 5.847, -15.084], [-6.943, -0.072, -15.071], [-8.774, 2.192, -15.064], [-2.715, 7.2, -15.063], [-5.182, 1.379, -15.076], [-7.006, 3.653, -15.045], [-3.33, -0.875, -15.033], [-7.292, -2.25, -15.022], [-1.254, 2.758, -15.012], [-3.084, 5.037, -14.995], [-4.379, 2.022, -13.649], [-6.589, 2.069, -13.636], [-8.401, 4.342, -13.611], [-4.791, -0.174, -13.606], [-0.822, 1.246, -13.598], [-6.216, 4.263, -13.576], [-2.472, -0.242, -13.563], [-4.539, 5.794, -13.543], [-2.7, 3.507, -13.536], [-6.533, -1.682, -13.486], [-2.338, 5.736, -13.477], [-8.37, 0.66, -13.46], [-2.96, 1.295, -12.978], [-8.5, 2.462, -12.315], [-6.73, -0.03, -12.303], [-6.516, 5.802, -12.301], [-4.78, 3.454, -12.297], [-7.469, -2.421, -12.058], [-3.37, -0.374, -12.058], [-1.456, 2.604, -12.051], [-3.148, 5.123, -12.047], [-7.798, -2.67, -10.604], [-3.148, -0.086, -10.599], [-3.111, 5.398, -10.566], [-1.551, 2.673, -10.554], [-4.721, 2.794, -10.52], [-7.942, 2.714, -10.495], [-6.308, 0.041, -10.457], [-6.296, 5.466, -10.454], [-3.087, 7.254, -9.971], [-3.171, 1.783, -9.945], [-6.311, 1.871, -9.896], [-7.867, 4.52, -9.856], [-4.749, -0.884, -9.807], [-7.858, -0.91, -9.789], [-1.592, 4.477, -9.786], [-4.717, 4.598, -9.782], [-3.127, 7.26, -7.991], [-3.144, 1.801, -7.974], [-6.293, 1.832, -7.927], [-7.87, 4.538, -7.908], [-1.583, 4.517, -7.88], [-4.718, -0.898, -7.885], [-7.869, -0.912, -7.878], [-4.71, 4.555, -7.874], [-3.129, -0.003, -7.335], [-4.714, 2.716, -7.327], [-7.86, 2.723, -7.308], [-6.292, 0.02, -7.304], [-1.574, 8.161, -7.307], [-6.301, 5.452, -7.296], [-3.14, 5.463, -7.298], [-1.59, 2.703, -7.293], [-6.293, 0.005, -5.432], [-7.866, 2.724, -5.435], [-3.138, -0.0, -5.454], [-4.714, 2.721, -5.448], [-6.295, 5.448, -5.427], [-0.005, -0.002, -5.436], [-1.581, 2.72, -5.428], [-3.144, 5.458, -5.432], [-7.864, -0.908, -4.75], [-1.574, 4.54, -4.748], [-4.716, -0.904, -4.754], [-6.289, 1.821, -4.75], [-7.867, 4.539, -4.747], [-3.147, 7.269, -4.743], [-3.15, 1.811, -4.748], [-4.718, 4.539, -4.753], [-7.864, -0.908, -2.798], [-1.573, 4.54, -2.798], [-4.718, -0.908, -2.798], [-6.291, 1.816, -2.798], [-7.864, 4.54, -2.798], [-3.145, 7.264, -2.798], [-3.145, 1.816, -2.798], [-4.718, 4.54, -2.798], [-6.291, 0.0, -2.226], [-7.864, 2.724, -2.226], [-3.145, 0.0, -2.226], [-4.718, 2.724, -2.226], [-6.291, 5.448, -2.226], [0.0, 0.0, -2.226], [-1.573, 2.724, -2.226], [-3.145, 5.448, -2.226], [-6.291, 0.0, -0.334], [-7.864, 2.724, -0.334], [-3.145, 0.0, -0.334], [-4.718, 2.724, -0.334], [-6.291, 5.448, -0.334], [0.0, 0.0, -0.334], [-1.573, 2.724, -0.334], [-3.145, 5.448, -0.334], [-7.864, -0.908, 0.334], [-1.573, 4.54, 0.334], [-4.718, -0.908, 0.334], [-6.291, 1.816, 0.334], [-7.864, 4.54, 0.334], [-3.145, 7.264, 0.334], [-3.145, 1.816, 0.334], [-4.718, 4.54, 0.334], [-7.864, -0.908, 2.3], [-1.573, 4.54, 2.3], [-4.718, -0.908, 2.3], [-6.291, 1.816, 2.3], [-7.864, 4.54, 2.3], [-3.145, 7.264, 2.3], [-3.145, 1.816, 2.3], [-4.718, 4.54, 2.3], [-6.291, 0.0, 2.872], [-7.864, 2.724, 2.872], [-3.145, 0.0, 2.872], [-4.718, 2.724, 2.872], [-6.291, 5.448, 2.872], [0.0, 0.0, 2.872], [-1.573, 2.724, 2.872], [-3.145, 5.448, 2.872], [-6.285, 0.008, 4.774], [-7.856, 2.721, 4.771], [-3.154, 0.002, 4.774], [-4.725, 2.729, 4.772], [-6.291, 5.454, 4.773], [0.003, -0.005, 4.773], [-1.578, 2.719, 4.766], [-3.153, 5.447, 4.774], [-7.858, -0.904, 5.405], [-1.569, 4.539, 5.404], [-4.723, -0.908, 5.439], [-6.285, 1.819, 5.448], [-7.854, 4.535, 5.423], [-3.153, 7.267, 5.41], [-3.157, 1.821, 5.421], [-4.728, 4.538, 5.434], [-1.57, 4.53, 7.363], [-7.852, -0.908, 7.365], [-4.729, 4.541, 7.417], [-7.847, 4.528, 7.397], [-4.723, -0.905, 7.428], [-6.279, 1.825, 7.441], [-3.157, 7.269, 7.396], [-3.165, 1.826, 7.395], [-3.156, 0.024, 7.947], [-1.57, 2.71, 7.912], [-9.42, 5.449, 7.89], [-3.137, 5.433, 7.905], [-4.708, 2.744, 8.017], [-7.88, 2.709, 7.964], [-6.304, 0.003, 7.978], [-6.294, 5.452, 7.995], [-1.565, 2.672, 9.781], [-9.419, 5.428, 9.775], [-3.116, 5.44, 9.799], [-3.131, 0.041, 9.89], [-7.923, 2.682, 9.87], [-6.331, 0.007, 9.892], [-4.681, 2.786, 9.984], [-6.311, 5.478, 9.928], [-3.125, 7.255, 10.259], [-3.087, 1.862, 10.606], [-7.893, 4.507, 10.488], [-7.899, -0.96, 10.485], [-6.308, 1.847, 10.506], [-1.627, 4.442, 10.504], [-4.73, -0.842, 10.535], [-4.687, 4.668, 10.594], [-2.384, 3.691, 12.23], [-0.52, 1.307, 12.296], [-4.456, 5.646, 12.319], [-4.681, -0.271, 12.367], [-8.187, 4.392, 12.36], [-6.43, 2.059, 12.387], [-3.614, 6.302, 13.327], [-3.827, 0.442, 13.316], [-5.677, 2.705, 13.436], [-7.5, 4.999, 13.469], [-7.751, -0.892, 13.473], [-1.716, 4.078, 13.449], [-2.054, 1.932, 13.471], [-3.88, 4.183, 13.557], [-1.79, 7.853, 13.564], [-7.827, 2.859, 13.602], [-5.76, 6.455, 13.609], [-5.996, 0.558, 13.618], [-2.426, -0.303, 14.859], [-4.267, 1.98, 14.904], [-2.17, 5.621, 14.912], [-4.347, 5.688, 14.94], [-6.111, 4.249, 14.955], [-0.714, 1.181, 14.938], [-2.512, 3.41, 14.926], [-8.185, 0.63, 14.956], [-6.363, -1.643, 14.968], [-4.602, -0.184, 14.962], [-8.303, 4.36, 14.972], [-6.454, 2.085, 14.98], [-3.574, 6.355, 16.361], [-3.817, 0.452, 16.368], [-2.103, 1.894, 16.375], [-3.928, 4.157, 16.376], [-1.848, 7.802, 16.377], [-1.746, 4.082, 16.373], [-5.66, 2.718, 16.39], [-5.764, 6.433, 16.385], [-7.781, -0.914, 16.387], [-6.026, 0.532, 16.395], [-7.51, 4.99, 16.398], [-7.871, 2.805, 16.396], [-4.363, 5.695, 17.82], [-4.622, -0.204, 17.823], [-8.306, 4.339, 17.833], [-6.464, 2.067, 17.831], [-0.703, 1.158, 17.829], [-2.532, 3.428, 17.824], [-6.109, 4.25, 17.837], [-6.374, -1.65, 17.837], [-2.18, 5.612, 17.828], [-8.209, 0.619, 17.834], [-2.438, -0.293, 17.828], [-4.271, 1.977, 17.831], [-1.837, 7.8, 19.276], [-2.098, 1.898, 19.274], [-5.766, 6.434, 19.27], [-3.931, 4.166, 19.274], [-6.029, 0.534, 19.272], [-7.865, 2.805, 19.276], [-3.577, 6.345, 19.27], [-3.84, 0.446, 19.268], [-7.513, 4.988, 19.278], [-5.676, 2.718, 19.274], [-7.775, -0.914, 19.277], [-1.745, 4.079, 19.275], [-4.366, 5.695, 20.716], [-4.632, -0.207, 20.708], [-8.302, 4.336, 20.724], [-6.466, 2.065, 20.716], [-0.7, 1.162, 20.724], [-2.532, 3.431, 20.726], [-6.113, 4.25, 20.716], [-6.376, -1.654, 20.719], [-2.177, 5.609, 20.719], [-8.21, 0.618, 20.719], [-2.44, -0.293, 20.702], [-4.277, 1.981, 20.708], [-1.838, 7.806, 22.165], [-2.098, 1.904, 22.168], [-5.769, 6.43, 22.156], [-3.932, 4.168, 22.173], [-6.033, 0.532, 22.159], [-7.862, 2.803, 22.167], [-3.572, 6.341, 22.157], [-3.843, 0.451, 22.14], [-7.516, 4.988, 22.175], [-5.677, 2.722, 22.157], [-7.774, -0.913, 22.179], [-1.743, 4.075, 22.182]]}, "structure_relaxed_in_r2scan": {"lattice_angstrom": [[-1.573, 8.172, 0.0], [-7.864, -2.724, 0.0], [0.404, -1.612, 38.613]], "species": ["Cr", "Cr", "Cr", "Cr", "Cr", "Cr", "B", "B", "B", "B", "B", "B", "B", "Cr", "Cr", "Cr", "Cr", "B", "B", "Cr", "Cr", "B", "B", "B", "B", "Cr", "Cr", "Cr", "Cr", "B", "B", "B", "B", "N", "N", "N", "N", "N", "N", "N", "N", "Ga", "Ga", "Ga", "Ga", "Ga", "Ga", "Ga", "Ga", "N", "N", "N", "N", "N", "N", "N", "N", "Al", "Al", "Al", "Al", "Al", "Al", "Al", "Al", "N", "N", "N", "N", "N", "N", "N", "N", "Ga", "Ga", "Ga", "Ga", "Ga", "Ga", "Ga", "Ga", "N", "N", "N", "N", "N", "N", "N", "N", "Al", "Al", "Al", "Al", "Al", "Al", "Al", "Al", "N", "N", "N", "N", "N", "N", "N", "N", "Ga", "Ga", "Ga", "Ga", "Ga", "Ga", "Ga", "Ga", "N", "N", "N", "N", "N", "N", "N", "N", "Al", "Al", "Al", "Al", "Al", "Al", "Al", "Al", "N", "N", "N", "N", "N", "N", "N", "N", "Ga", "Ga", "Ga", "Ga", "Ga", "Ga", "Ga", "Ga", "N", "N", "N", "N", "N", "N", "N", "N", "Al", "Al", "Al", "Al", "Al", "Al", "Al", "Al", "N", "N", "N", "N", "N", "N", "N", "N", "Ga", "Ga", "Ga", "Ga", "Ga", "Ga", "Ga", "Ga", "N", "N", "N", "N", "N", "N", "B", "B", "B", "B", "B", "B", "Cr", "Cr", "Cr", "Cr", "Cr", "Cr", "Cr", "Cr", "Cr", "B", "Cr", "B", "B", "Cr", "Cr", "B", "B", "B", "B", "B", "Cr", "Cr", "Cr", "B", "B", "Cr", "B", "Cr", "B", "Cr", "B", "B", "B", "B", "B", "B", "Cr", "Cr", "Cr", "Cr", "Cr", "Cr", "Cr", "Cr", "Cr", "Cr", "Cr", "Cr", "B", "B", "B", "B", "B", "B", "B", "B", "B", "B", "B", "B", "Cr", "Cr", "Cr", "Cr", "Cr", "Cr", "Cr", "Cr", "Cr", "Cr", "Cr", "Cr", "B", "B", "B", "B", "B", "B"], "cartesian_positions_angstrom": [[-2.89, 1.314, -15.115], [-4.742, 3.605, -15.098], [-6.579, 5.888, -15.069], [-6.833, -0.037, -15.052], [-8.684, 2.225, -15.052], [-2.628, 7.228, -15.062], [-5.083, 1.416, -15.068], [-6.926, 3.677, -15.042], [-3.236, -0.838, -15.028], [-7.187, -2.219, -15.013], [-1.144, 2.793, -15.004], [-2.996, 5.07, -14.989], [-4.27, 2.038, -13.626], [-6.491, 2.11, -13.632], [-8.326, 4.362, -13.622], [-4.68, -0.112, -13.626], [-0.716, 1.255, -13.602], [-6.137, 4.283, -13.59], [-2.374, -0.238, -13.526], [-4.455, 5.825, -13.558], [-2.599, 3.531, -13.561], [-6.408, -1.648, -13.477], [-2.269, 5.76, -13.455], [-8.286, 0.675, -13.441], [-2.81, 1.347, -12.975], [-8.39, 2.481, -12.357], [-6.657, 0.011, -12.33], [-6.426, 5.769, -12.299], [-4.792, 3.428, -12.309], [-7.358, -2.41, -12.052], [-3.36, -0.444, -12.052], [-1.493, 2.582, -12.05], [-3.167, 5.114, -12.042], [-7.772, -2.661, -10.608], [-3.153, -0.097, -10.594], [-3.113, 5.396, -10.557], [-1.564, 2.658, -10.548], [-4.741, 2.808, -10.473], [-7.953, 2.707, -10.472], [-6.319, 0.047, -10.422], [-6.312, 5.476, -10.388], [-3.074, 7.26, -9.991], [-3.191, 1.78, -9.952], [-6.323, 1.874, -9.896], [-7.867, 4.514, -9.85], [-4.766, -0.883, -9.808], [-7.857, -0.908, -9.798], [-1.595, 4.472, -9.804], [-4.726, 4.608, -9.788], [-3.123, 7.262, -7.983], [-3.147, 1.799, -7.959], [-6.297, 1.833, -7.895], [-7.872, 4.535, -7.88], [-1.585, 4.514, -7.871], [-4.718, -0.893, -7.86], [-7.87, -0.913, -7.864], [-4.709, 4.56, -7.855], [-3.128, -0.004, -7.341], [-4.717, 2.719, -7.335], [-7.863, 2.72, -7.309], [-6.292, 0.023, -7.307], [-1.574, 8.162, -7.312], [-6.301, 5.454, -7.304], [-3.138, 5.462, -7.308], [-1.592, 2.702, -7.303], [-6.293, 0.004, -5.419], [-7.867, 2.722, -5.42], [-3.135, -0.002, -5.444], [-4.712, 2.721, -5.437], [-6.294, 5.447, -5.417], [-0.004, -0.002, -5.425], [-1.581, 2.718, -5.42], [-3.142, 5.458, -5.424], [-7.864, -0.908, -4.755], [-1.574, 4.538, -4.754], [-4.715, -0.905, -4.761], [-6.288, 1.82, -4.756], [-7.866, 4.538, -4.754], [-3.145, 7.268, -4.748], [-3.149, 1.81, -4.753], [-4.716, 4.539, -4.761], [-7.864, -0.908, -2.798], [-1.573, 4.54, -2.798], [-4.718, -0.908, -2.798], [-6.291, 1.816, -2.798], [-7.864, 4.54, -2.798], [-3.145, 7.264, -2.798], [-3.145, 1.816, -2.798], [-4.718, 4.54, -2.798], [-6.291, 0.0, -2.226], [-7.864, 2.724, -2.226], [-3.145, 0.0, -2.226], [-4.718, 2.724, -2.226], [-6.291, 5.448, -2.226], [0.0, 0.0, -2.226], [-1.573, 2.724, -2.226], [-3.145, 5.448, -2.226], [-6.291, 0.0, -0.334], [-7.864, 2.724, -0.334], [-3.145, 0.0, -0.334], [-4.718, 2.724, -0.334], [-6.291, 5.448, -0.334], [0.0, 0.0, -0.334], [-1.573, 2.724, -0.334], [-3.145, 5.448, -0.334], [-7.864, -0.908, 0.334], [-1.573, 4.54, 0.334], [-4.718, -0.908, 0.334], [-6.291, 1.816, 0.334], [-7.864, 4.54, 0.334], [-3.145, 7.264, 0.334], [-3.145, 1.816, 0.334], [-4.718, 4.54, 0.334], [-7.864, -0.908, 2.3], [-1.573, 4.54, 2.3], [-4.718, -0.908, 2.3], [-6.291, 1.816, 2.3], [-7.864, 4.54, 2.3], [-3.145, 7.264, 2.3], [-3.145, 1.816, 2.3], [-4.718, 4.54, 2.3], [-6.291, 0.0, 2.872], [-7.864, 2.724, 2.872], [-3.145, 0.0, 2.872], [-4.718, 2.724, 2.872], [-6.291, 5.448, 2.872], [0.0, 0.0, 2.872], [-1.573, 2.724, 2.872], [-3.145, 5.448, 2.872], [-6.282, 0.008, 4.766], [-7.855, 2.72, 4.762], [-3.15, 0.003, 4.757], [-4.718, 2.73, 4.764], [-6.284, 5.454, 4.767], [0.006, -0.003, 4.757], [-1.576, 2.719, 4.759], [-3.15, 5.447, 4.758], [-7.857, -0.906, 5.414], [-1.573, 4.54, 5.414], [-4.712, -0.903, 5.447], [-6.28, 1.822, 5.448], [-7.855, 4.538, 5.425], [-3.15, 7.268, 5.413], [-3.154, 1.814, 5.434], [-4.718, 4.54, 5.447], [-1.576, 4.533, 7.36], [-7.852, -0.906, 7.361], [-4.715, 4.545, 7.416], [-7.853, 4.535, 7.381], [-4.706, -0.895, 7.416], [-6.273, 1.833, 7.42], [-3.15, 7.27, 7.354], [-3.158, 1.809, 7.388], [-3.114, 0.008, 8.011], [-1.58, 2.708, 7.927], [-9.442, 5.439, 7.92], [-3.131, 5.47, 7.95], [-4.687, 2.738, 8.035], [-7.879, 2.712, 7.956], [-6.295, 0.008, 7.969], [-6.292, 5.458, 7.98], [-1.591, 2.668, 9.781], [-9.436, 5.421, 9.778], [-3.108, 5.494, 9.823], [-3.077, 0.0, 9.915], [-7.924, 2.681, 9.845], [-6.326, 0.023, 9.868], [-4.663, 2.781, 9.977], [-6.317, 5.484, 9.89], [-3.067, 7.263, 10.664], [-3.077, 1.803, 10.732], [-7.896, 4.515, 10.44], [-7.902, -0.957, 10.433], [-6.3, 1.864, 10.48], [-1.649, 4.441, 10.472], [-4.712, -0.83, 10.493], [-4.686, 4.672, 10.525], [-2.357, 3.775, 12.237], [-0.527, 1.363, 12.254], [-4.553, 5.609, 12.3], [-4.713, -0.248, 12.335], [-8.169, 4.406, 12.314], [-6.431, 2.099, 12.356], [-3.597, 6.475, 12.992], [-3.795, 0.569, 13.077], [-5.703, 2.719, 13.41], [-7.578, 5.033, 13.434], [-7.807, -0.889, 13.446], [-1.718, 4.105, 13.451], [-2.173, 1.958, 13.382], [-3.932, 4.204, 13.507], [-1.956, 7.818, 13.404], [-7.908, 2.848, 13.536], [-5.822, 6.447, 13.57], [-6.071, 0.542, 13.579], [-2.516, -0.326, 14.826], [-4.322, 1.974, 14.881], [-2.246, 5.623, 14.91], [-4.401, 5.695, 14.892], [-6.173, 4.264, 14.94], [-0.784, 1.165, 14.853], [-2.556, 3.418, 14.88], [-8.237, 0.621, 14.942], [-6.423, -1.645, 14.925], [-4.674, -0.175, 14.911], [-8.394, 4.375, 14.889], [-6.513, 2.095, 14.922], [-3.643, 6.36, 16.317], [-3.88, 0.45, 16.321], [-2.159, 1.884, 16.314], [-3.985, 4.154, 16.316], [-1.916, 7.804, 16.327], [-1.809, 4.081, 16.334], [-5.724, 2.721, 16.344], [-5.829, 6.432, 16.34], [-7.85, -0.928, 16.332], [-6.088, 0.54, 16.351], [-7.586, 4.985, 16.341], [-7.94, 2.818, 16.329], [-4.422, 5.7, 17.775], [-4.678, -0.197, 17.781], [-8.368, 4.344, 17.788], [-6.525, 2.077, 17.785], [-0.761, 1.164, 17.787], [-2.591, 3.427, 17.781], [-6.171, 4.256, 17.772], [-6.431, -1.645, 17.771], [-2.238, 5.616, 17.768], [-8.267, 0.622, 17.77], [-2.495, -0.29, 17.767], [-4.329, 1.984, 17.773], [-1.896, 7.802, 19.236], [-2.154, 1.9, 19.237], [-5.823, 6.436, 19.225], [-3.99, 4.168, 19.228], [-6.086, 0.537, 19.217], [-7.925, 2.81, 19.232], [-3.636, 6.348, 19.221], [-3.895, 0.45, 19.222], [-7.567, 4.992, 19.23], [-5.732, 2.722, 19.226], [-7.829, -0.907, 19.233], [-1.801, 4.082, 19.23], [-4.423, 5.702, 20.668], [-4.692, -0.2, 20.665], [-8.356, 4.345, 20.683], [-6.523, 2.073, 20.67], [-0.751, 1.169, 20.685], [-2.589, 3.434, 20.683], [-6.168, 4.256, 20.683], [-6.431, -1.644, 20.686], [-2.233, 5.615, 20.685], [-8.269, 0.629, 20.692], [-2.498, -0.282, 20.666], [-4.338, 1.988, 20.675], [-1.896, 7.81, 22.137], [-2.152, 1.9, 22.134], [-5.821, 6.433, 22.11], [-3.99, 4.175, 22.133], [-6.093, 0.528, 22.113], [-7.921, 2.8, 22.126], [-3.631, 6.341, 22.113], [-3.902, 0.457, 22.101], [-7.574, 4.993, 22.136], [-5.741, 2.725, 22.121], [-7.827, -0.91, 22.143], [-1.807, 4.071, 22.144]]}}], "notes_on_the_results": {"notes": ["in cell 1 the two interfaces together hold much more N than the semiconductor's formula gives, as the search could add and remove atoms; a real contact with less N to draw on could have another barrier", "the search could add or remove atoms at the chemical potentials given, as if from a reservoir, and the interface energy includes what that gained; had the two crystals been their only source, with pure elements left over or the alloy's proportions shifted, the same cells would give 3.22 J/m², or less if those elements reacted in turn"]}, "run_times": ["structure search with the learned potential PET-MAD, 8 runs (153 to 267 atoms): 762 to 1,343 s each on 16 vCPUs (AMD EPYC, Intel Xeon).", "r²SCAN relaxation in our DFT code (267 atoms): 1,724 s on 16 vCPUs (Intel Xeon).", "r²SCAN single point in our DFT code (267 atoms): 1,136 s on 60 vCPUs (AMD EPYC)."]}